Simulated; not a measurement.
{"formula": "TlHfSe2F", "space_group": "P2_1/m", "property": "effective masses", "method": {"name": "r²SCAN+rVV10 without spin–orbit coupling or phonons, as the bare bands' conductivity masses, averaged over each edge's carriers at 300 K", "program": "The DFT code and BoltzTraP2 26.3.1", "known_error": "In our tests against HSE06 with spin–orbit coupling, r²SCAN's mean masses were 8% off for the electrons of 12 semiconductors and 13% off for the holes of nine, which were mostly too light."}, "notes": ["A carrier's mass is the harmonic mean over directions.", "The distance to the next band is the least at one k-point, among the states within 0.1 eV of the edge.", "Spin–orbit coupling on its heavy atoms can change the masses markedly.", "Coordinates of k are in the reciprocal axes of the conventional cell.", "The remaining notes are on the crystal's structure and ground state.", "The gap in r²SCAN+rVV10 is typically 20 to 30% too narrow, by our tests."], "caution": "The crystal's structure or ground state is in some doubt; see the notes after the results.", "values": {"electron_mass_mₑ": 0.71, "electron_masses_by_direction_mₑ": {"along b": 0.26, "at 6° from c": 3.4, "at 6° from the normal to the bc plane": 22}, "electron_density_of_states_mass_mₑ": 2.5, "effective_density_of_conduction_states_at_300_K_per_cm3": 1e+20, "conduction_bottom_at": "zone-boundary point k = (0.5, 0, −0.5)", "distance_to_the_next_conduction_band_eV": 0.33, "hole_mass_mₑ": 1.1, "hole_masses_by_direction_mₑ": {"at 7° from c": 0.62, "along b": 1.2, "at 7° from the normal to the bc plane": 3.3}, "hole_density_of_states_mass_mₑ": 2.7, "effective_density_of_valence_states_at_300_K_per_cm3": 1.1e+20, "valence_top_at": "near k = (0.03, 0, 0.42)", "distance_to_the_next_valence_band_eV": 0.07}, "structure": {"cell": {"a": 7.96, "b": 3.798, "c": 8.732, "beta": 112.5}, "sites": [["Tl", "2e", 0.1862, 0.25, 0.2825], ["Hf", "2e", 0.3312, 0.25, 0.8008], ["Se", "2e", 0.6231, 0.25, 0.3869], ["Se", "2e", 0.7002, 0.25, 0.9897], ["F", "2e", 0.0668, 0.25, 0.692]], "relaxed_in": "r²SCAN+rVV10", "starting_structure": "a calculated one from the Alexandria database"}, "ground_state": {"method": "r²SCAN+rVV10", "program": "dft", "energy_above_hull_meV_per_atom": 46, "magnetic_order": "none"}, "notes_on_the_results": {"notes": ["The remaining notes are on the crystal's structure and ground state.", "The crystal's relaxation moved far from the starting structure."]}, "run_times": {"this_property": ["r²SCAN+rVV10 single point with band energies, 6 runs (10 atoms, 40 k-points): from 8 s (bands at 320 k-points) to 16 s (bands at 242 k-points) on 16 vCPUs, summing to 69 s.", "r²SCAN+rVV10 single point with band energies (10 atoms, 40 k-points, bands at 2 k-points): 13 s on 4 vCPUs (Intel Xeon).", "BoltzTraP2, band interpolation and Boltzmann transport (10 atoms, 5 bands, 647 irreducible k-points): 25 s on 4 vCPUs (AMD EPYC).", "Together these used 21 vCPU-minutes."]}}